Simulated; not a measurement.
{"formula": "ScAu2Sn", "space_group": "Cmcm", "property": "Bader charges", "method": {"name": "r²SCAN, with Bader's analysis of the density", "program": "our DFT code", "known_error": "In our tests on over 100 crystals, our DFT code's and VASP's mean charges of an element differed by 0.01 e in the median, and by about 0.3 e at most, in perchlorates, where our DFT code's match a calculation with all the electrons."}, "notes": ["A Bader charge is not an oxidation state: in a salt it's usually smaller, and in an alloy it also counts how the atoms share the space.", "Our own script averages the atoms' charges, and gives any maximum of the density on a bond between two like atoms of a non-metal or metalloid to those atoms.", "Electrons between the atoms, as in an electride, count as an atom's unless the density has a maximum there.", "The values leave out spin–orbit coupling."], "values": {"mean_charges_e": {"Sc": 1.68, "Au": -1.06, "Sn": 0.44}, "mean_basin_volumes_Å3": {"Sc": 11.2, "Au": 24.5, "Sn": 21.4}}, "structure": {"cell": {"a": 3.615, "b": 12.615, "c": 7.16}, "sites": [["Sc", "4c", 0, 0.0328, 0.25], ["Au", "8f", 0, 0.3912, 0.0414], ["Sn", "4c", 0, 0.76, 0.25]], "relaxed_in": "r²SCAN", "starting_structure": "a calculated one from the Alexandria database"}, "ground_state": {"method": "r²SCAN", "program": "our DFT code", "energy_above_hull_meV_per_atom": 84, "magnetic_order": "none"}, "run_times": {"this_property": ["Our DFT code, r²SCAN single point with Bader charges (8 atoms, 540 k-points): 17 s on 4 vCPUs (AMD EPYC)."]}}